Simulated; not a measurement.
{"property": "energy of a planar fault", "host": "RuAl", "host_structure": "B2", "fault": "antiphase boundary on (1 1 0), with a shift of 1/2[1 -1 1]", "condition": "−2% of biaxial strain", "series": ["The antiphase boundary on (1 1 0), with a shift of 1/2[1 -1 1] in B2 RuAl, by biaxial strain"], "definition": "The energy is the excess over the perfect crystal, for each unit of the fault's area. As it relaxed, its two sides moved 0.5 Å sideways from the ideal structure's. The strain lies in the fault's plane, and the crystal is free along the normal.", "method": "r²SCAN, with plane waves and PAW, in a periodic cell of 22 atoms with no vacuum, and one fault in its 24 Å. Its structure was searched for in the unstrained neutral crystal. The learned potential PET-MAD relaxed 4 shaken starts, and 4 in cells doubled in the plane. r²SCAN relaxed the ideal structure, the potential's lowest and a shake of the best, with the atoms and the cell's third vector free. No atom was added or removed. The best was then shaken and relaxed again with the biaxial strain, so a quite different form that this favours would be missed. The plane waves faded out smoothly about a cutoff of 450 eV, with Gaussian smearing of 0.2 eV, and energies are taken to zero width. It was relaxed on 14×10×2 (generalised) k-points, and its energy is on 28×20×4 (generalised). The DFT code's search for lower electronic states ran on each final structure, and included magnetic ones. PBEsol, RPBE and LDA repeated it as single points on r²SCAN's structures, at 360, 360 and 360 eV. The structures were scaled by 0.998 for PBEsol, 1.013 for RPBE and 0.990 for LDA, which brings the pure host to that functional's own volume. There is no spin–orbit coupling, and no vibration or temperature. Neighbours are listed out to 3.15 Å, or to 1.22 times the nearest one's distance if that is more.", "known_errors": "This method missed its check against measurements. On 15 faults in eight ordered metals the median error was 41% (57 mJ/m²), 13 were too high, seven of them twofold or more, and only 52 of 75 pairs were in the right order. Cells half as long again moved 14 faults' energies by 1.2 mJ/m² (0.5%) on average, and at most by 9 (2.5%). A search with about three times the starts changed none of 19 boundaries drawn at random. A metal's expansion is an estimate, corrected by the finer mesh's stress and a guessed stiffness, and can differ by 0.05 Å from its relaxed structure's. The effect of strain or of carriers hasn't been checked against measurements.", "fault_energy_mJ_per_m2": {"r2SCAN": 554, "PBEsol": 542, "RPBE": 511, "LDA": 568}, "agreement": "The methods agree on the sign. They span 57, or 10% of their mean size.", "at_the_fault_r2SCAN": {"energy_for_each_cell_of_the_plane_meV": 418.1, "area_of_that_cell_ang2": 12.09, "on_the_coarser_mesh_mJ_per_m2": 549, "expansion_along_the_normal_ang": 0.18, "nearest_inequivalent_atoms": [{"element": "Ru", "height_ang": -5.36, "neighbours_ang": "4 Al at 2.532, 2 Al at 2.582, 2 Al at 2.589, 2 Ru at 2.924, 1 Ru at 2.973, 2 Ru at 2.978, 1 Ru at 2.986", "bader_charge_e": -2.19}, {"element": "Al", "height_ang": -5.35, "neighbours_ang": "4 Ru at 2.532, 4 Ru at 2.595, 2 Al at 2.924, 1 Al at 2.959, 1 Al at 2.967, 2 Al at 2.978", "bader_charge_e": 2.16}, {"element": "Al", "height_ang": -3.23, "neighbours_ang": "4 Ru at 2.532, 2 Ru at 2.582, 2 Ru at 2.682, 1 Al at 2.918, 2 Al at 2.924, 1 Al at 2.953, 1 Al at 2.959, 1 Al at 2.967", "bader_charge_e": 2.14}, {"element": "Ru", "height_ang": -3.21, "neighbours_ang": "6 Al at 2.531, 2 Al at 2.594, 2 Ru at 2.924, 1 Ru at 2.978, 1 Ru at 2.986, 1 Ru at 3.028, 1 Ru at 3.051", "bader_charge_e": -2.31}, {"element": "Al", "height_ang": -1.14, "neighbours_ang": "4 Ru at 2.530, 2 Ru at 2.543, 1 Ru at 2.803, 2 Al at 2.889, 1 Al at 2.918, 2 Al at 2.924, 1 Al at 2.953", "bader_charge_e": 2.05}, {"element": "Ru", "height_ang": -0.98, "neighbours_ang": "2 Al at 2.532, 2 Al at 2.543, 2 Ru at 2.616, 2 Al at 2.682, 1 Al at 2.803, 2 Ru at 2.924, 1 Ru at 3.028, 1 Ru at 3.051", "bader_charge_e": -1.85}, {"element": "Ru", "height_ang": 1.14, "neighbours_ang": "2 Al at 2.532, 2 Al at 2.543, 2 Ru at 2.616, 2 Al at 2.682, 1 Al at 2.803, 2 Ru at 2.924, 1 Ru at 3.028, 1 Ru at 3.051", "bader_charge_e": -1.85}, {"element": "Al", "height_ang": 1.31, "neighbours_ang": "4 Ru at 2.530, 2 Ru at 2.543, 1 Ru at 2.803, 2 Al at 2.889, 1 Al at 2.918, 2 Al at 2.924, 1 Al at 2.953", "bader_charge_e": 2.05}, {"element": "Ru", "height_ang": 3.37, "neighbours_ang": "6 Al at 2.531, 2 Al at 2.594, 2 Ru at 2.924, 1 Ru at 2.978, 1 Ru at 2.986, 1 Ru at 3.028, 1 Ru at 3.051", "bader_charge_e": -2.31}, {"element": "Al", "height_ang": 3.39, "neighbours_ang": "4 Ru at 2.532, 2 Ru at 2.582, 2 Ru at 2.682, 1 Al at 2.918, 2 Al at 2.924, 1 Al at 2.953, 1 Al at 2.959, 1 Al at 2.967", "bader_charge_e": 2.14}]}, "perfect_crystal_r2SCAN": {"space_group": "Pm-3m (221)", "unstrained_cell_to_which_the_indices_refer": {"a_ang": 2.983, "b_ang": 2.983, "c_ang": 2.983, "alpha": 90.0, "beta": 90.0, "gamma": 90.0}, "bulk_modulus_at_fixed_shape_and_sites_GPa": 220, "stress_xx_yy_zz_GPa_tension_positive": [-8.7, -10.2, 0.0], "atoms": [{"element": "Ru", "neighbours_ang": "4 Al at 2.532, 4 Al at 2.592, 2 Ru at 2.924, 4 Ru at 2.976", "bader_charge_e": -2.16}, {"element": "Al", "neighbours_ang": "4 Ru at 2.532, 4 Ru at 2.592, 2 Al at 2.924, 4 Al at 2.976", "bader_charge_e": 2.16}]}, "structure_r2SCAN": {"space_group": "C2/m (12)", "cell_ang": [[2.924, 0.0, 0.0], [0.0, 4.134, 0.0], [-1.462, 0.482, 23.715]], "atoms_ang": ["Ru 0.008 1.813 0.962", "Al 1.470 -0.254 0.962", "Ru 0.008 -0.254 3.102", "Al 1.470 1.814 3.105", "Ru 0.008 1.818 5.242", "Al 1.470 -0.251 5.248", "Ru 0.008 -0.256 7.391", "Al 1.470 1.810 7.370", "Ru 0.008 1.828 9.619", "Al 1.470 -0.232 9.454", "Ru 1.470 2.282 11.741", "Al 0.008 0.208 11.907", "Ru 1.470 0.232 13.970", "Al 0.008 2.300 13.990", "Ru 1.470 2.293 16.119", "Al 0.008 0.227 16.113", "Ru 1.470 0.229 18.259", "Al 0.008 2.296 18.256", "Ru 1.470 2.298 20.399", "Al 0.008 0.230 20.399", "Ru 1.470 0.229 22.538", "Al 0.008 2.296 22.538"]}, "run_times": ["r²SCAN relaxation of the perfect crystal, in the DFT code (2 atoms): 15 s on 8 vCPUs (AMD EPYC).", "a search of a boundary's structures on the learned potential PET-MAD (22 atoms): 35 s on 16 vCPUs (Intel Xeon).", "r²SCAN relaxation of a fault, with single points of it and of the perfect crystal, in the DFT code (22 atoms): 581 s on 16 vCPUs (AMD EPYC).", "r²SCAN relaxation of a fault under its strain or carriers, with single points of it and of the perfect crystal, in the DFT code (22 atoms): 717 s on 16 vCPUs (AMD EPYC).", "PBEsol search for the perfect crystal's volume, in the DFT code (2 atoms): 6 s on 8 vCPUs (AMD EPYC).", "PBEsol single points on r²SCAN's structures, in the DFT code (22 atoms): 150 s on 16 vCPUs (AMD EPYC).", "RPBE search for the perfect crystal's volume, in the DFT code (2 atoms): 9 s on 8 vCPUs (AMD EPYC).", "RPBE single points on r²SCAN's structures, in the DFT code (22 atoms): 567 s on 16 vCPUs (Intel Xeon).", "LDA search for the perfect crystal's volume, in the DFT code (2 atoms): 6 s on 8 vCPUs (AMD EPYC).", "LDA single points on r²SCAN's structures, in the DFT code (22 atoms): 363 s on 16 vCPUs (Intel Xeon)."]}